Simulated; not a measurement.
{"formula": "Rb2MgF4", "space_group": "I4/mmm", "property": "band gap under pressure", "method": {"name": "r²SCAN, from cells of slightly less and more volume with the shape and atoms relaxed, at 0 K", "program": "dft", "known_error": "In our tests of r²SCAN on nine mostly stiff crystals without moments, the gap's dE/d ln V was on average 1.0 eV from the measured one and its dE/dP 7 meV per GPa, though a soft crystal's error per GPa can be many times that."}, "notes": ["The remaining notes are on the crystal's structure and ground state.", "The gap of a halide in r²SCAN is typically 25 to 35% too narrow, by our tests."], "values": {"gap_slope_with_pressure_meV_per_GPa": 140, "gap_slope_with_log_volume_eV": -6.59, "least_direct_gap_slope_with_log_volume_eV": -6.64, "hydrostatic_bulk_modulus_GPa": 47.1}, "structure": {"cell": {"a": 4.052, "c": 13.791}, "sites": [["Rb", "4e", 0, 0, 0.3513], ["Mg", "2a", 0, 0, 0], ["F", "4c", 0, 0.5, 0], ["F", "4e", 0, 0, 0.1446]], "relaxed_in": "r²SCAN", "starting_structure": "a calculated one from the Materials Project"}, "ground_state": {"method": "r²SCAN", "program": "dft", "energy_above_hull_meV_per_atom": 0, "band_gap_eV": 7.31, "magnetic_order": "none"}, "notes_on_the_results": {"notes": ["With 2% less and more volume (steps of 0.02 in ln V), and the shape and atoms relaxed, the pressure changes by +1.00 and −0.88 GPa, which is a bulk modulus of 47.1 GPa. Each 1% of volume changes a by 0.30% and c by 0.40%.", "The r²SCAN gap changes by +134 meV when squeezed and by −130 meV when stretched, so dE/d ln V is −6.59 eV and dE/dP is 140.1 meV per GPa.", "The least direct gap changes by +135 meV when squeezed and by −131 meV when stretched, so its dE/d ln V is −6.64 eV and its dE/dP is 141.0 meV per GPa."]}, "run_times": {"this_property": ["r²SCAN relaxation in a fixed cell, 5 runs (7 atoms, 400 k-points): from 10 s (1 step) to 18 s (4 steps) on 4 vCPUs (AMD EPYC), summing to 71 s.", "r²SCAN single point with band energies, 3 runs (7 atoms, bands at 39 k-points): from 7 s (72 k-points) to 9 s (100 k-points) on 4 vCPUs (AMD EPYC), summing to 24 s.", "Together these used 6.3 vCPU-minutes."]}}